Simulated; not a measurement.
{"formula": "Sr2Sn3O8", "space_group": "P6_3mc", "property": "second-order optical susceptibility", "method": {"name": "r²SCAN perturbation theory to third order, for the electrons at low frequency with the ions held", "program": "The DFT code, with our own scripts for the figures over directions", "known_error": "In our tests on 17 crystals with gaps over 1.5 eV in r²SCAN, a main entry was typically 15% from the one measured with infrared light and at worst 3 times it, in NaNO₂, and small entries were far rougher."}, "notes": ["The response has local fields but no excitons, and keeps r²SCAN's own gap, which is about 2.6 eV on its k-mesh, though a mesh can miss the band edges.", "d is half of χ⁽²⁾, in Voigt's notation with x along a and z along c. Symmetry, and Kleinman's at low frequency, gives the entries that aren't listed, and all change sign in the inverted crystal.", "A powder's d is Kurtz and Perry's root mean square over orientations, which ignores phase matching. The largest d is a size, without its sign.", "Miller's ratio is the powder's d over the cube of the mean linear susceptibility.", "Where a cation has a lone pair, as Pb, Bi and Sn can, r²SCAN can greatly overstate the polar distortion, as it did in PbTiO₃ and Sn₂P₂S₆.", "The values leave out spin–orbit coupling.", "The remaining notes are on the crystal's structure and ground state.", "The gap in r²SCAN is typically 20 to 30% too narrow, by our tests."], "caution": "The crystal's structure or ground state is in some doubt; see the notes after the results.", "values": {"powder_d_pm_per_V": 0.74, "largest_d_with_pump_and_harmonic_polarised_alike_pm_per_V": 1.77, "light_polarised_for_that_d": "along c", "d_pm_per_V": {"d33": -1.77, "d31": 0.4}, "refractive_indices_for_light_polarised": {"across c": 1.897, "along c": 1.733}, "miller_ratio_pm_per_V": 0.053}, "structure": {"cell": {"a": 6.429, "c": 11.265}, "sites": [["Sr", "2b", "1/3", "2/3", 0], ["Sr", "2b", "1/3", "2/3", 0.3971], ["Sn", "6c", 0.1644, 0.8356, 0.6816], ["O", "2a", 0, 0, 0.083], ["O", "2b", "1/3", "2/3", 0.7815], ["O", "6c", 0.1568, 0.8432, 0.2706], ["O", "6c", 0.4758, 0.5242, 0.5818]], "relaxed_in": "r²SCAN", "starting_structure": "a calculated one from the Alexandria database"}, "ground_state": {"method": "r²SCAN", "program": "dft", "energy_above_hull_meV_per_atom": 126, "magnetic_order": "none"}, "notes_on_the_results": {"notes": ["The remaining notes are on the crystal's structure and ground state.", "Another structure of this formula, one built by analogy in space group C2/m, lies 106 meV per atom below the crystal."]}, "run_times": {"this_property": ["r²SCAN DFPT Raman tensors and χ⁽²⁾ with their ground state (26 atoms, 32 k-points, 75-point k-mesh for the density and further k-points of its own for the field's response): 3.7 min on 16 vCPUs (Intel Xeon)."]}}